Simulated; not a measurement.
{"formula": "AgAuCl4", "space_group": "C2/c", "property": "point defect", "of": {"defect": "Mn on Ag's site"}, "method": {"name": "r²SCAN+rVV10 supercell at one k-point, searched from several starting structures in PBEsol, corrected for its size, and set against HSE06's band edges", "program": "VASP 6.6.1, with our DFT code for the band edges and the permittivity, and pydefect 0.10.1 for the correction", "known_error": "Twenty-nine levels of Ti to Cu, nearly all in tetrahedral semiconductors, were 0.2 eV from measured ones on average, but both in gaps of over 3.5 eV were 0.8 too high; formation energies were 0.5 eV off for Schottky and Frenkel pairs, nearly all in halides, and a like calculation of neutral oxygen vacancies was 0.8 eV off."}, "notes": ["Charges from +4 to −2 were calculated, in a supercell of 60 atoms whose images lie 11.8 Å apart. There, at one mean-value k-point, away from Γ, VASP relaxed 41 defect structures with PBEsol, and then, with r²SCAN+rVV10, the best at each charge that the defect held. A relaxation stops, often at its first step in the second functional, once it is predicted to gain under 4 meV more in the first or 8 meV in the second, and that gain is counted. One that runs out of steps may have up to 50 meV left. The size correction (after Kumagai and Oba) uses a static permittivity of 5.8 to 8.4 by axis.", "Only the nearest neighbours are listed, so longer bonds may be left out.", "The remaining notes are on the crystal's structure and ground state.", "r²SCAN+rVV10 puts Cu's and Ag's filled d levels too high, so such a compound's gap is typically 1 to 2 eV too narrow, and can close."], "caution": "Some of these results are doubtful; see the notes after them.", "values": {"host_band_gap_eV": 1.77, "stable_charges": null, "transition_levels": [{"charges": "+1/0", "above_valence_band_eV": 1.56, "below_conduction_band_eV": 0.21}], "formation_energy_with_fermi_level_at_valence_band_top_eV": {"+1": -0.35, "0": 1.21}, "formation_energy_with_fermi_level_in_mid_gap_eV": 0.54, "growth_for_these_energies": {"chemical_potentials_from_elements_at_0_K_eV": {"Mn": -3.61, "Ag": -0.65}, "in_equilibrium_with": ["elemental Au", "solid AgCl from the Materials Project", "solid MnCl₂ from the Materials Project"]}, "unpaired_electrons": {"+1": 5, "0": 4}}, "structure": {"cell": {"a": 12.405, "b": 4.024, "c": 13.041, "beta": 117.84}, "sites": [["Ag", "4e", 0, 0.4836, 0.25], ["Au", "4a", 0, 0, 0], ["Cl", "8f", 0.1206, 0.016, 0.4087], ["Cl", "8f", 0.1404, 0.3197, 0.6502]], "relaxed_in": "r²SCAN+rVV10", "starting_structure": "a measured one from the Crystallography Open Database"}, "ground_state": {"method": "r²SCAN+rVV10", "program": "our DFT code", "energy_above_hull_meV_per_atom": 0, "magnetic_order": "none"}, "notes_on_the_results": {"notes": ["Aligned by the mean electrostatic potential, HSE06's valence-band top lies 0.74 eV below r²SCAN+rVV10's, and its conduction-band bottom 0.36 eV above r²SCAN+rVV10's, whose gap is 0.67 eV with the supercell's settings. These values leave out spin–orbit coupling, which widens the ground state's gap by 0.03 eV. Unless it is said below, a deep level stays put while those edges move, so its depth changes by that edge's shift.", "At a charge of 0 the electron has a wide orbital made of the band's own states, so that electron's energy is counted from the conduction-band bottom, and moves with it from r²SCAN to HSE06.", "At a charge of +1, with five unpaired electrons and 96% of the atoms' spin on one Mn, it has 6 Cl at 2.53 to 2.63 Å, where Ag had 6 Cl at 2.68 to 2.87 Å, and lies 0.3 Å off the site. At a charge of 0, with four unpaired electrons and 86% of the atoms' spin on one Mn, it has 6 Cl at 2.51 to 2.60 Å, where Ag had 6 Cl at 2.68 to 2.87 Å, and lies 0.3 Å off the site.", "By these energies the crystal can't form from Cl₂ at 1000 K and 1 bar (−1.20 eV for Cl), so the growth that needs the least of that gas is taken, whether or not it is the best.", "The following capture's numbers are only for information, and aren't settled, since a carrier has a wide orbital, which so small a cell confines. At a charge of 0 the defect can capture a hole from the valence-band top, which frees 1.56 eV. The atoms then move, by 2.7 amu^½ Å in mass-weighted distance, and give 0.22 eV to phonons, so the emission peaks at 1.34 eV. Of that relaxation, 0.08 eV is the correction for the cell's size, mostly for the ions' polarisation beyond it. The motion and its forces are only those within the cell. By the forces that set off that motion, the phonons' mean energy is 32 meV, and so the Huang–Rhys factor is 6.8. That makes the band 0.20 eV wide at half its height in the cold, and 0.26 eV at 300 K. The two states' parabolas cross 2.1 eV up, which is the classical barrier to capture without light. Any error in HSE06's gap passes into these energies.", "At a charge of 0 at least one starting structure didn't settle, or rearranged the whole cell, and is left out. Where Mn has a partly filled d or f shell, its levels are less sure, since r²SCAN misplaces such a shell.", "This method gives each carrier all of its band edge's move from r²SCAN to HSE06, or none of it, though a carrier may really take a part. Carriers that several atoms near the defect share are given none, which may leave the calculated state too low at a charge of +2. Carriers in a wide orbital are given all of it, which raises the calculated state by 0.7 eV at a charge of +2, 0.7 eV at −1 and 1.1 eV at −2, and may be too much. So the energy at a charge of +2, −1 or −2 turns on that, and isn't settled. That leaves the list of stable charges unsettled.", "These numbers aren't settled, and are only for information. The charges that came out stable are +1 and 0. With the Fermi level at the valence-band top, the formation energy came out at 2.09 eV at a charge of +2, 3.30 eV at −1 and 5.79 eV at −2.", "Elemental Mn is taken as antiferromagnetic, body-centred cubic δ-Mn. That came out below α-Mn, the real form at room temperature, in the collinear magnetic orders that we calculated. With the Fermi level less than 0.35 eV above the valence-band top its energy is below zero, so it would form until it had pushed the Fermi level back."]}, "run_times": {"this_property": ["Our DFT code, r²SCAN single point, 2 runs (12 atoms): 18 s (36 k-points) and 40 s (162 k-points) on 4 vCPUs (AMD EPYC).", "Our DFT code, r²SCAN single point with band energies (12 atoms, 108 k-points, bands at 146 k-points): 13 s on 16 vCPUs (AMD EPYC).", "Our DFT code, r²SCAN single point with band energies (12 atoms, 108 k-points, bands at 5 k-points): 27 s on 4 vCPUs (AMD EPYC).", "Our DFT code, HSE06 single point with band energies (12 atoms, 64 k-points, bands at 1 k-point): 3.6 min on 16 vCPUs (Intel Xeon).", "Our DFT code, r²SCAN single point with band energies (12 atoms, 100 k-points, bands at 4 k-points): 12 s on 4 vCPUs (Intel Xeon).", "Our DFT code, r²SCAN DFPT Γ-point phonons, permittivity and Born charges with their ground state (12 atoms, 162 k-points, further k-points of its own for the field's response): 90 s on 16 vCPUs (Intel Xeon).", "pydefect, finite-size charge corrections, 40 runs: 1 to 5 s each on 4 vCPUs, summing to 1.7 min.", "Its runs, timed or not, include those on the perfect crystal, and any on an element, but not those behind its hull of competing phases."]}}